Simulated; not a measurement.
{"formula": "La2MgNi2", "space_group": "P4/mbm", "property": "core-level binding energy in X-ray photoemission", "of": {"line": "La 3d5/2"}, "method": {"name": "HSE06 without the valence electrons' spin–orbit coupling, with a core electron lifted to the Fermi level on one atom in a supercell of 40 atoms, and the valence electrons relaxed (ΔSCF)", "program": "dft", "known_error": "In our tests without moments, this calculation in HSE06 put 15 measured lines of elements past Ti too low by 0.4 to 2.8 eV, so only differences between one element's crystals should be set against measurements."}, "notes": ["A real line of La is often split, since a hole can change the filling of the f shell or couple to it, and this gives only one energy for it.", "The energies are the calculation's own, with no measured line to set their scale. In the supercell, the DFT code's search for a lower state of the electrons was off. Satellites, vibrations and surfaces are left out."], "caution": "The crystal's structure or ground state is in some doubt; see the notes after the results.", "structure": {"cell": {"a": 7.632, "c": 3.889}, "sites": [["La", "4g", 0.1731, 0.6731, 0], ["Mg", "2b", 0, 0, 0.5], ["Ni", "4h", 0.3805, 0.8805, 0.5]], "relaxed_in": "r²SCAN", "starting_structure": "a calculated one from the Materials Project"}, "values": {"binding_energy_from_the_fermi_level_eV": 826.73, "counted_from": "the Fermi level"}, "ground_state": {"method": "r²SCAN", "program": "dft", "energy_above_hull_meV_per_atom": 0, "magnetic_order": "none"}, "notes_on_the_results": {"notes": ["The remaining notes are on the crystal's structure and ground state.", "Learned potentials relaxed some other structures of this formula and put them higher, and DFT didn't calculate them, so one may still be lower."]}, "run_times": {"this_property": ["HSE06 single point (10 atoms, 108 k-points): 2.4 min on 16 vCPUs (Intel Xeon).", "HSE06 ΔSCF core-level binding energy from a ground state and a spin-polarised core-hole run (40 atoms, 3×3×3 k-mesh): 56 min on 32 vCPUs (Intel Xeon).", "r²SCAN single point (10 atoms, 108 k-points): 10 s on 4 vCPUs (Intel Xeon).", "r²SCAN ΔSCF core-level binding energy from a ground state and a spin-polarised core-hole run, with its SCF unconverged (40 atoms, 3×3×3 k-mesh): 17 min on 16 vCPUs (Intel Xeon).", "Together these used 35 vCPU-hours."]}}